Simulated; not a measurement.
{"formula": "Na3DyCl6", "space_group": "P2_1/c", "property": "point defect", "of": {"defect": "Hf on Dy's site"}, "method": {"name": "r²SCAN+rVV10 supercell at one k-point, searched from several starting structures in PBEsol, corrected for its size, and set against HSE06's band edges", "program": "VASP 6.6.1, with our DFT code for the band edges and the permittivity, and pydefect 0.10.1 for the correction"}, "notes": ["Charges from +1 to −3 were calculated, in a supercell of 60 atoms whose images lie 9.9 Å apart. There, at one mean-value k-point, away from Γ, VASP relaxed 24 defect structures with PBEsol, and then, with r²SCAN+rVV10, the best at each charge that the defect held. A relaxation stops, often at its first step in the second functional, once it is predicted to gain under 4 meV more in the first or 8 meV in the second, and that gain is counted. One that runs out of steps may have up to 50 meV left. The size correction (after Kumagai and Oba) uses a static permittivity taken as 7 to 40 by axis. In our DFT code's perturbation theory with r²SCAN a polar vibration is too near zero in frequency to fix the permittivity, and that vibration is taken as real and very soft.", "Spin–orbit coupling is left out, though it is strong in the 5d shell of Hf, so any level or spin that involves that shell is less sure.", "The remaining notes are on the crystal's structure and ground state.", "Dy is calculated as trivalent, with its 4f electrons held in the core, so their moment and levels are left out. Its PAW file is pslibrary's, regenerated with an added f projector that was set by agreement with VASP.", "The gap in r²SCAN+rVV10 is usually too narrow, but the 4f levels that are left out, above all Pr's and Tb's, can really lie inside a wide gap, and make the real one narrower still."], "caution": "Some of these results are doubtful; see the notes after them.", "structure": {"cell": {"a": 6.7, "b": 7.226, "c": 11.932, "beta": 122.89}, "sites": [["Na", "2a", 0, 0, 0], ["Na", "4e", 0.2077, 0.0882, 0.7418], ["Dy", "2d", 0.5, 0, 0.5], ["Cl", "4e", 0.1114, 0.1802, 0.4313], ["Cl", "4e", 0.2518, 0.6917, 0.4205], ["Cl", "4e", 0.4052, 0.0625, 0.2576]], "relaxed_in": "r²SCAN+rVV10", "starting_structure": "a measured one from the Crystallography Open Database"}, "values": {"host_band_gap_eV": 6.77, "stable_charges": [1, 0, -1], "further_charges_may_be_stable": true, "transition_levels": [{"charges": "+1/0", "above_valence_band_eV": 4.89, "below_conduction_band_eV": 1.88}, {"charges": "0/-1", "above_valence_band_eV": 6.06, "below_conduction_band_eV": 0.7}], "formation_energy_with_fermi_level_at_valence_band_top_eV": {"+1": -4.0, "0": 0.89, "-1": 6.95, "-2": 14.21}, "formation_energy_with_fermi_level_in_mid_gap_eV": -0.62, "growth_for_these_energies": {"favours_the_defect": "most", "chemical_potentials_from_elements_at_0_K_eV": {"Hf": -0.36, "Dy": -2.75}, "in_equilibrium_with": ["the phases into which the crystal would decompose, in its place", "solid DyCl₃ from the Materials Project", "solid NaCl from the Materials Project", "solid HfCl (structure by analogy)", "solid Na₂HfCl₆ from OQMD"]}, "unpaired_electrons_outside_4f_shells": {"+1": 0, "0": 1, "-1": 2}, "capture_of_a_carrier": {"charge_before": 0, "captures": "hole", "zero_phonon_line_eV": 4.89, "relaxation_energy_eV": 0.87, "mean_phonon_energy_meV": 32, "huang_rhys_factor": 27.1, "classical_barrier_to_nonradiative_capture_eV": 4.64, "emission_peak_if_radiative_eV": 4.02, "emission_width_at_300_K_eV": 0.53}}, "ground_state": {"method": "r²SCAN+rVV10", "program": "our DFT code", "energy_above_hull_meV_per_atom": 7, "magnetic_order_without_4f_moments": "none"}, "notes_on_the_results": {"notes": ["Aligned by the mean electrostatic potential, HSE06's valence-band top lies 0.55 eV below r²SCAN+rVV10's, and its conduction-band bottom 0.29 eV above r²SCAN+rVV10's, whose gap is 5.92 eV with the supercell's settings. The 4f electrons of Dy are held in the core, so any band edge, level or trapping that they would bring is left out. Unless it is said below, a deep level stays put while those edges move, so its depth changes by that edge's shift.", "At a charge of +1, it has 6 Cl at 2.45 Å, where Dy had 6 Cl at 2.61 to 2.64 Å. At a charge of 0, with one unpaired electron and 97% of the atoms' spin on one Hf, it has 6 Cl at 2.52 Å, where Dy had 6 Cl at 2.61 to 2.64 Å. At a charge of −1, with two unpaired electrons and 96% of the atoms' spin on one Hf, it has 6 Cl at 2.62 Å, where Dy had 6 Cl at 2.61 to 2.64 Å.", "The competing phases have Dy only as trivalent, so a real phase with another valence could raise the defect's least cost. These energies put the crystal 7 meV per atom above its competing phases of other formulas, which is within the functional's error, so it is taken as level with them, which narrows the chemical potentials' range or fixes them.", "At a charge of 0 the defect can capture a hole from the valence-band top, which frees 4.89 eV. The atoms then move, by 3.1 amu^½ Å in mass-weighted distance, and give 0.87 eV to phonons, so the emission peaks at 4.02 eV. Of that relaxation, 0.46 eV is the correction for the cell's size, mostly for the ions' polarisation beyond it. The motion and its forces are only those within the cell. By the forces that set off that motion, the phonons' mean energy is 32 meV, and so the Huang–Rhys factor is 27. That makes the band 0.39 eV wide at half its height in the cold, and 0.53 eV at 300 K. The two states' parabolas cross 4.6 eV up, which is the classical barrier to capture without light. Any error in HSE06's gap passes into these energies. Stiff modes rule the phonons' mean energy, so the Huang–Rhys factor is a lower bound. This isn't the light of a transition within Hf's own d or f shells, which wasn't calculated. The hole is taken from its band's edge, though by this method it first traps itself in this crystal, by 1.20 eV, which would lower the zero-phonon line by as much. In our tests in GaN, this method's emission peaks were 0.15 to 0.9 eV too low.", "Where Hf has a partly filled d or f shell, its levels are less sure, since r²SCAN misplaces such a shell. At a charge of −2 a state with three unpaired electrons lay lowest in PBEsol, but had some of its charge in a band. So the one that was kept, with one unpaired electron, may be an excited state, and that charge more stable than it seems.", "With the Fermi level at the valence-band top, the formation energy is 22.21 eV at a charge of −3. By these runs that charge is never stable, and in a larger cell the defect may not keep it.", "Cl₂ is taken as no richer than at 1000 K and 1 bar, and all else is at 0 K. With the Fermi level less than 4.00 eV above the valence-band top its energy is below zero, so it would form until it had pushed the Fermi level back.", "By this method, the last electron at a charge of −1 is bound hardly more deeply, if at all, than one that traps itself in the perfect crystal, which gains 0.83 eV with its self-interaction avoided. So it may belong or pass to the host, and that charge may not be stable. Each charge's spin was chosen at a k-point that splits degenerate levels, and in PBEsol unless another came close there, so a higher one may be the true one. Only the nearest neighbours are listed, so longer bonds may be left out. HSE06 often makes so wide a gap too narrow, by a few tenths of an eV or, in the widest, by over 2 eV, so levels may lie further from one edge or both than is given, and one just inside the true gap may be missed. The edges' error also passes into the formation energies of charged states, and of those with a shallow or localised carrier."], "on_the_method": {"known_error": "Twenty donors' levels were 0.15 eV from measured ones on average, but the seven deeper than 0.1 eV were 0.4 off and the worst 1.4; formation energies were 0.5 eV off for Schottky and Frenkel pairs, nearly all in halides, and a like calculation of neutral oxygen vacancies was 0.8 eV off."}}, "run_times": {"this_property": ["Our DFT code, r²SCAN single point (20 atoms, 24 k-points): 13 s on 4 vCPUs (Intel Xeon).", "Our DFT code, r²SCAN single point (20 atoms, 90 k-points): 13 s on 16 vCPUs (Intel Xeon).", "Our DFT code, r²SCAN single point with band energies, 2 runs (20 atoms, 24 k-points): 7 s (bands at 51 k-points) and 10 s (bands at 24 k-points) on 16 vCPUs.", "Our DFT code, r²SCAN single point with band energies (20 atoms, 40 k-points, bands at 4 k-points): 23 s on 4 vCPUs (Intel Xeon).", "Our DFT code, HSE06 single point with band energies (20 atoms, 12 k-points, bands at 3 k-points): 85 s on 16 vCPUs (Intel Xeon).", "Our DFT code, r²SCAN DFPT Γ-point phonons, permittivity and Born charges with their ground state (20 atoms, 24 k-points, 96-point k-mesh for the field's response in a reduced basis): 10 min on 16 vCPUs (Intel Xeon).", "pydefect, finite-size charge corrections, 29 runs: 2 to 4 s each on 4 vCPUs, summing to 83 s.", "Its runs, timed or not, include those on the perfect crystal, and any on an element, but not those behind its hull of competing phases."]}}